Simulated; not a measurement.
{"formula": "CeZnTl", "space_group": "P6_3/mmc", "property": "surface energy and work function", "of": {"face": "(1 0 -1 0)", "termination": "half a plane of Ce, with ZnTl at 1.38 Å beneath it as cut"}, "method": {"name": "r²SCAN on a slab", "program": "dft"}, "notes": ["The cut leaves half of one plane on each side, and a face that ends in a whole plane can have very different values.", "The cut breaks 16.4 Ce–Tl (3.35 Å), 16.4 Ce–Zn (3.35 Å), 5.5 Ce–Ce (3.84 Å) and 5.5 Zn–Tl (2.75 Å) bonds per nm², for the two new faces together.", "The slab is bare and stoichiometric. A learned potential (PET-OMat) chose its cut and starting positions, from which r²SCAN relaxed it, with its middle held.", "The values leave out spin–orbit coupling.", "The remaining notes are on the crystal's structure and ground state.", "A real form can lie above another if it is made at high pressure or temperature. DFT can also misrank two forms, as r²SCAN puts rutile above anatase, and hcp Co above bcc.", "r²SCAN leaves the 4f electron of trivalent Ce at the Fermi level, which can make an insulator a metal. A partly filled 4f shell has several states in r²SCAN, and a calculation can end in one that is up to 0.1 eV per atom above the lowest.", "r²SCAN can give a metal moments that are too large, or that the real one lacks, and can choose the wrong order."], "caution": "Some of these results are doubtful; see the notes after them.", "structure": {"cell": {"a": 4.762, "c": 7.686}, "sites": [["Ce", "2a", 0, 0, 0], ["Zn", "2c", "1/3", "2/3", 0.25], ["Tl", "2d", "1/3", "2/3", 0.75]], "relaxed_in": "r²SCAN", "starting_structure": "a calculated one from the Materials Project", "slab": {"atoms": 24, "thickness_A": 16.5, "surface_cell": {"a": 4.76, "b": 7.69, "gamma": 90.0}}}, "values": {"surface_energy_J_per_m2": null, "work_function_eV": null}, "ground_state": {"method": "r²SCAN", "program": "dft", "energy_above_hull_meV_per_atom": 40, "magnetic_order": "antiferromagnetic", "kind_of_order_is_decided_in_this_method": false}, "notes_on_the_results": {"notes": ["Those differ slightly, which adds to the error of any difference between the runs, and can by itself fail a check.", "The slab, or the cell that it's set against, may not have kept the crystal's state of spins and orbitals. So its figures are unreliable, and none is given as a value.", "The remaining notes are on the crystal's structure and ground state.", "The crystal lies 40 meV per atom above another structure of this formula, one from OQMD in space group P6_3mc.", "The magnetic order is undecided, since the lowest states are too close to rank with confidence."], "on_the_method": {"known_error": "None applies, since it gives no value."}}, "run_times": {"this_property": ["The learned potential PET-OMat, first guess at the structure, which DFT may not use (12 atoms): 7 s on 4 vCPUs (AMD EPYC).", "The learned potential PET-OMat, screening and relaxations of candidate slabs, 3 runs (at most 96 atoms): from 46 s (1 face) to 5.5 min (13 faces) on 16 vCPUs (AMD EPYC), summing to 7.2 min.", "r²SCAN relaxation in a fixed cell, with its SCF unconverged, 6 runs (spin-polarised, cell with vacuum): from 12 min (24 atoms, 40 k-points) to 2.1 h (48 atoms, 24 k-points) on 16 vCPUs (AMD EPYC), summing to 4.3 h.", "r²SCAN relaxation in a fixed cell, 4 runs (24 atoms, spin-polarised, cell with vacuum): from 36 min (40 k-points, 5 steps) to 79 min (40 k-points, 7 steps) on 32 vCPUs (AMD EPYC), summing to 3.6 h.", "r²SCAN single point, with its SCF unconverged, 4 runs (24 atoms, spin-polarised, cell with vacuum): from 26 min (60 k-points) to 59 min (96 k-points) on 16 vCPUs, summing to 2.4 h.", "r²SCAN single point, 4 runs (24 atoms, spin-polarised, cell with vacuum): from 36 min (96 k-points) to 88 min (60 k-points) on 32 vCPUs, summing to 4.6 h.", "r²SCAN single point, 3 runs (12 atoms, spin-polarised): from 33 s (756 k-points) to 48 s (720 k-points) on 16 vCPUs (AMD EPYC), summing to 2.0 min.", "r²SCAN relaxation in a fixed cell, out of memory (48 atoms, 24 k-points, spin-polarised, cell with vacuum): 2 s on 32 vCPUs (Intel Xeon).", "Together these used 369 vCPU-hours.", "These runs were for 5 cuts of its faces together."]}}